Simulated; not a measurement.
{"formula": "MnCN2", "space_group": "R-3m", "property": "lattice thermal conductivity", "of": {"temperature_K": 300}, "method": {"name": "the phonons' Boltzmann equation with three-phonon, four-phonon and isotope scattering but none by spins, and wave-like tunnelling between branches, on forces from r²SCAN", "program": "The DFT code, phono3py 4.13 and FourPhonon 1.3, with our own scripts for the force constants", "known_error": "In our test of r²SCAN near 300 K on 44 crystals that are bonded in three dimensions, it lay typically 13% above single crystals' measured values and 50% above polycrystals', and one in ten was off by a factor of 2. None of those was a metal or a magnet, or held hydrogen."}, "notes": ["The conductivity is a mean over directions, for the perfect lattice as it is at 0 K, whether or not that survives to this temperature.", "The force constants were fitted to the forces in 78 randomly displaced supercells, with Born charges found by perturbation theory with PBEsol+U, on the crystal as relaxed in that, with a U of 3.9 eV on Mn.", "The forces are those of the antiferromagnetic state that was calculated, at 0 K. Heat that the spins carry is left out, and so is their scattering of phonons. That scattering would lower the lattice's part, above all where the spins are disordered. In our test at 300 K, MnF₂, MnO and MnTe, and NiO and Fe₂O₃ with a U, came out at 0.7 to 1.4 times their measured conductivities, but Cr₂O₃ at 3.4 times.", "The strongest bonds set the cubic forces' share, which says little of a loosely held atom.", "The carriers' medians are weighted by the heat that each mode carries, and that of the free path needn't be the product of the other two. These medians follow whichever modes still carry the heat, so more scattering can raise them.", "Branches are counted from the lowest at each wavevector.", "The phonons' mesh has 4,335 wavevectors, and a listed mode's share of the heat is that of all its equivalent wavevectors together. The modes nearest Γ also stand for the longer waves that the mesh misses, so their shares, and those of the lowest frequencies, depend on the mesh. The four-phonon rates are sampled at random, so the lifetime and share of a mode that is scattered mostly that way can be far off.", "Tunnelling between branches is in the conductivity, and is left out of the shares of the heat and of the medians.", "The grains' walls are taken to scatter every phonon. The values by axis within one grain have the bulk crystal's tunnelling.", "The heat capacity and the diffusivity too are the vibrations' alone.", "Wavevectors q are in the reciprocal axes of the conventional cell.", "The remaining notes are on the crystal's structure and ground state.", "A real form can lie above another if it is made at high pressure or temperature. DFT can also misrank two forms, as r²SCAN puts rutile above anatase, and hcp Co above bcc.", "r²SCAN can choose the wrong magnetic order, or give one to a crystal that really has none."], "caution": "The crystal's structure or ground state is in some doubt; see the notes after the results.", "structure": {"cell": {"a": 3.325, "c": 14.279}, "sites": [["Mn", "3a", 0, 0, 0], ["C", "3b", 0, 0, 0.5], ["N", "6c", 0, 0, 0.4139]], "relaxed_in": "r²SCAN", "starting_structure": "a measured one from the Crystallography Open Database"}, "values": {"conductivity_W_per_m_K": 9.4, "conductivity_by_axis_W_per_m_K": {"a": 8.4, "b": 8.4, "c": 12}, "isotopically_pure_conductivity_W_per_m_K": 9.4, "conductivity_in_100_nm_grains_W_per_m_K": 7.0, "conductivity_by_axis_within_one_100_nm_grain_W_per_m_K": {"a": 6.7, "b": 6.7, "c": 7.7}, "frequency_below_which_heat_is_carried_in_100_nm_grains_cm-1": {"50%": 116, "90%": 245}, "percent_of_heat_by_the_lowest_three_branches_in_100_nm_grains": 82, "lattice_thermal_diffusivity_mm2_per_s": 3.8, "isochoric_heat_capacity_MJ_per_m3_K": 2.5, "heat_carriers": {"median_free_path_nm": 15, "median_speed_km_per_s": 3.5, "median_lifetime_ps": 4.0, "percent_of_heat_capacity_that_carries_half_the_heat": 2.4}, "frequency_below_which_heat_is_carried_cm-1": {"50%": 93, "90%": 225}, "percent_of_heat_by_frequency_cm-1": {"0 to 50": 22, "50 to 100": 32, "100 to 150": 21, "150 to 200": 11, "200 to 250": 7, "250 to 300": 4, "over 300": 2}, "percent_of_heat_by_branch": {"1": 24, "2": 33, "3": 29, "4": 3, "5": 4, "6": 2, "7 to 12": 4}, "modes_that_carry_the_most_heat": [{"branch": 3, "at": "q = (1/17, 0, 1/5)", "equivalent_wavevectors": 6, "frequency_cm-1": 54, "speed_km_per_s": 7.8, "lifetime_ps": 28, "percent_of_heat": 3.8}, {"branch": 3, "at": "q = (1/17, 0, 0)", "equivalent_wavevectors": 6, "frequency_cm-1": 42, "speed_km_per_s": 6.2, "lifetime_ps": 24, "percent_of_heat": 2.6}, {"branch": 3, "at": "q = (0, 0, 1/5)", "equivalent_wavevectors": 2, "frequency_cm-1": 47, "speed_km_per_s": 10.0, "lifetime_ps": 42, "percent_of_heat": 2.6}, {"branch": 2, "at": "q = (1/17, 1/17, 1/5)", "equivalent_wavevectors": 12, "frequency_cm-1": 46, "speed_km_per_s": 5.8, "lifetime_ps": 21, "percent_of_heat": 2.6}, {"branch": 3, "at": "q = (0, 1/17, 1/5)", "equivalent_wavevectors": 6, "frequency_cm-1": 55, "speed_km_per_s": 7.5, "lifetime_ps": 19, "percent_of_heat": 2.5}, {"branch": 2, "at": "q = (0, 2/17, 1/5)", "equivalent_wavevectors": 6, "frequency_cm-1": 48, "speed_km_per_s": 5.8, "lifetime_ps": 31, "percent_of_heat": 1.8}, {"branch": 1, "at": "q = (1/17, 0, 0)", "equivalent_wavevectors": 6, "frequency_cm-1": 14, "speed_km_per_s": 2.3, "lifetime_ps": 120, "percent_of_heat": 1.7}, {"branch": 1, "at": "q = (1/17, 2/17, 1/5)", "equivalent_wavevectors": 12, "frequency_cm-1": 56, "speed_km_per_s": 4.9, "lifetime_ps": 18, "percent_of_heat": 1.3}], "heat_capacity_weighted_anharmonic_linewidth_percent_of_frequency": 2.5, "cubic_forces_at_classical_thermal_displacements_percent_of_harmonic": 16, "four_phonon_percent_of_heat_carrying_phonons_scattering": 21, "tunnelling_percent_of_conductivity": 4}, "ground_state": {"method": "r²SCAN", "program": "dft", "energy_above_hull_meV_per_atom": 6, "magnetic_order": "antiferromagnetic"}, "notes_on_the_results": {"notes": ["The conductivity would be 31% higher without four-phonon scattering, and 1% lower in the relaxation-time approximation.", "Our own correction for the longest sound waves, which phono3py's mesh samples poorly, gives 7% of the conductivity.", "Tunnelling isn't calculated again for the mean values without four-phonon scattering, with one isotope of each element and in grains, but is held at 0.37 W/(m K).", "By the fitted force constants, the lowest optical mode at Γ is 209 cm⁻¹, moving the atoms mostly perpendicular to c, with 42% of its kinetic energy on Mn, 36% on N and 22% on C; and the lowest mode of the waves that double the cell, at q = (0, 0, 3/2), is 52 cm⁻¹, moving the atoms mostly perpendicular to c, with 68% of its kinetic energy on Mn and 32% on N.", "A separate calculation of its harmonic spectrum, by frozen waves, found no imaginary mode at its own wavevectors.", "The remaining notes are on the crystal's structure and ground state.", "The crystal lies 6 meV per atom above another structure of this formula, one from our own calculations in space group P6_3/mmc.", "Without a U, the gap in r²SCAN of a compound with moments on an open d shell can be several times too narrow."]}, "run_times": {"this_property": ["Drawing of randomly displaced supercells: 1 s on 4 vCPUs (AMD EPYC).", "r²SCAN single point, 60 runs (spin-polarised): from 7 s (32 atoms, 12 k-points) to 26 s (40 atoms, 12 k-points) on 16 vCPUs, summing to 13 min.", "r²SCAN single point, 22 runs (spin-polarised): from 14 s (24 atoms, 18 k-points) to 20 s (24 atoms, 16 k-points) on 4 vCPUs (AMD EPYC), summing to 6.6 min.", "PBEsol+U single point, 2 runs (8 atoms, spin-polarised): 5 s (98 k-points) and 8 s (432 k-points) on 4 vCPUs (AMD EPYC).", "PBEsol+U relaxation (8 atoms, 98 k-points, spin-polarised, 6 steps): 8 s on 4 vCPUs (AMD EPYC).", "PBEsol+U single point with band energies, 2 runs (8 atoms, 432 k-points, spin-polarised): 8 s (bands at 31 k-points) and 13 s (bands at 89 k-points) on 4 vCPUs (AMD EPYC).", "PBEsol+U DFPT permittivity and Born charges with their ground state (8 atoms, 98 k-points, 128-point k-mesh for the field's response in a reduced basis, 864-point k-mesh for the sum of the electric susceptibility, spin-polarised): 3.3 min on 4 vCPUs (AMD EPYC).", "phono3py and FourPhonon, phonon Boltzmann transport with three-phonon scattering and randomly sampled four-phonon processes, after a fit of force constants to given forces (4 atoms, 4,335 three-phonon q-points): 4.4 min on 16 vCPUs (Intel Xeon).", "Together these used 5.3 vCPU-hours."]}}